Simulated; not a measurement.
{"formula": "Mg2GeSe4", "space_group": "I-42m", "property": "effective masses", "method": {"name": "r²SCAN+rVV10 without spin–orbit coupling or phonons, as the bare bands' conductivity masses, averaged over each edge's carriers at 300 K", "program": "The DFT code and BoltzTraP2 26.3.1", "known_error": "In our tests against HSE06 with spin–orbit coupling, r²SCAN's mean masses were 8% off for the electrons of 12 semiconductors and 13% off for the holes of nine, which were mostly too light."}, "notes": ["A carrier's mass is the harmonic mean over directions.", "The distance to the next band is the least at one k-point, among the states within 0.1 eV of the edge.", "Coordinates of k are in the reciprocal axes of the conventional cell.", "The remaining notes are on the crystal's structure and ground state.", "The gap in r²SCAN+rVV10 is typically 20 to 30% too narrow, by our tests."], "caution": "The crystal's structure or ground state is in some doubt; see the notes after the results.", "structure": {"cell": {"a": 6.433, "c": 8.882}, "sites": [["Mg", "4c", 0, 0.5, 0], ["Ge", "2a", 0, 0, 0], ["Se", "8i", 0.2207, 0.2207, 0.1411]], "relaxed_in": "r²SCAN+rVV10", "starting_structure": "a calculated one from the Alexandria database"}, "values": {"electron_mass_mₑ": 0.54, "electron_masses_by_direction_mₑ": {"in the ab plane": 0.59, "along c": 0.47}, "electron_density_of_states_mass_mₑ": 0.53, "effective_density_of_conduction_states_at_300_K_per_cm3": 9.6e+18, "conduction_bottom_at": "zone-boundary point k = (0, 0, 1)", "distance_to_the_next_conduction_band_eV": 1.75, "hole_mass_mₑ": 0.71, "hole_masses_by_direction_mₑ": {"in the ab plane": 1.1, "along c": 0.4}, "hole_density_of_states_mass_mₑ": 0.74, "effective_density_of_valence_states_at_300_K_per_cm3": 1.6e+19, "valence_top_at": "Γ", "distance_to_the_next_valence_band_eV": 0.45}, "ground_state": {"method": "r²SCAN+rVV10", "program": "dft", "energy_above_hull_meV_per_atom": 88, "magnetic_order": "none"}, "notes_on_the_results": {"notes": ["The remaining notes are on the crystal's structure and ground state.", "The crystal lies 88 meV per atom above another structure of this formula, one from the Materials Project in space group Pnma."]}, "run_times": {"this_property": ["r²SCAN+rVV10 single point with band energies, 2 runs (7 atoms, 75 k-points): 19 s (bands at 29 k-points) and 23 s (bands at 40 k-points) on 4 vCPUs (AMD EPYC).", "r²SCAN+rVV10 single point with band energies, 4 runs (7 atoms, 75 k-points): from 15 s (bands at 157 k-points) to 24 s (bands at 158 k-points) on 16 vCPUs (Intel Xeon), summing to 77 s.", "BoltzTraP2, band interpolation and Boltzmann transport (7 atoms, 2 bands, 344 irreducible k-points): 15 s on 4 vCPUs (AMD EPYC).", "Together these used 24 vCPU-minutes."]}}